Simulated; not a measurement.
{"formula": "MgTiO(BO3)", "space_group": "P2_1/c", "property": "Bader charges", "method": {"name": "r²SCAN+U (U = 1.4 eV on Ti), with Bader's analysis of the density", "program": "our DFT code", "known_error": "In our tests on over 100 crystals, our DFT code's and VASP's mean charges of an element differed by 0.01 e in the median, and by about 0.3 e at most, in perchlorates, where our DFT code's match a calculation with all the electrons."}, "notes": ["Sites are numbered by element in the order of the structure's list, and are given only where an element's atoms differ by 0.05 e or more.", "A Bader charge is not an oxidation state: in a salt it's usually smaller, and in an alloy it also counts how the atoms share the space.", "Our own script averages the atoms' charges, and gives any maximum of the density on a bond between two like atoms of a non-metal or metalloid to those atoms.", "The remaining notes are on the crystal's structure and ground state.", "r²SCAN+U can choose the wrong magnetic order, or give one to a crystal that really has none.", "A U can give moments to a compound with one d electron that really has none, as it does the metal SrVO₃, and VO₂, whose ions really pair.", "With a U, an order of the d orbitals can distort a crystal far more than it really does."], "values": {"mean_charges_e": {"Mg": 1.77, "Ti": 2.05, "B": 2.41, "O": -1.56}, "charges_of_unlike_sites_e": {"O1": -1.38, "O2": -1.58, "O3": -1.66, "O4": -1.62}, "mean_basin_volumes_Å3": {"Mg": 4.7, "Ti": 8.3, "B": 1.5, "O": 13.7}}, "structure": {"cell": {"a": 3.14, "b": 9.323, "c": 9.982, "beta": 108.22}, "sites": [["Mg", "4e", 0.0642, 0.0982, 0.3093], ["Ti", "4e", 0.3139, 0.6222, 0.569], ["B", "4e", 0.3801, 0.1667, 0.6258], ["O", "4e", 0.1308, 0.0001, 0.8856], ["O", "4e", 0.2555, 0.2349, 0.4931], ["O", "4e", 0.3789, 0.0233, 0.6337], ["O", "4e", 0.4957, 0.7489, 0.2529]], "relaxed_in": "r²SCAN+U (U = 1.4 eV on Ti)", "starting_structure": "a calculated one from the Open Quantum Materials Database"}, "ground_state": {"method": "r²SCAN+U", "program": "our DFT code", "energy_above_hull_meV_per_atom": 0, "magnetic_order": "antiferromagnetic"}, "notes_on_the_results": {"notes": ["The remaining notes are on the crystal's structure and ground state.", "The crystal's relaxation began in space group Pnma with 28 atoms in the primitive cell, and didn't keep that symmetry."]}, "run_times": {"this_property": ["Our DFT code, r²SCAN+U single point with Bader charges (56 atoms, 81 k-points, spin-polarised): 2.6 min on 16 vCPUs (AMD EPYC)."]}}